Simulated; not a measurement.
{"formula": "Pu2Si2O7", "space_group": "C2/m", "property": "altermagnetism and spin splitting", "method": {"name": "r²SCAN+U (U = 1 eV on Pu)", "program": "dft", "known_error": "Its classing of a given order agreed with a second analysis for all 137 antiferromagnets in our tests, so it is as sure as the calculated order and structure."}, "notes": ["The values leave out spin–orbit coupling.", "The remaining notes are on the crystal's structure and ground state.", "The moments on plutonium are the spins alone, without the orbital moment, which opposes the spin and is usually as large or larger. The real moments on plutonium, and their order, may be quite different, or they may vanish. With five 5f electrons plutonium's real moment is about 1 μB at most, and with six it is zero, so a larger spin here doesn't mean a larger real moment.", "With spin–orbit coupling a gap in r²SCAN+U is usually too narrow, so it needn't be nearer the real one than the gap without.", "r²SCAN+U can choose the wrong magnetic order, or give one to a crystal that really has none."], "values": {"is_altermagnet": false, "largest_spin_moment_within_a_sphere_μB": 4.43}, "structure": {"cell": {"a": 7.197, "b": 9.25, "c": 4.755, "beta": 100.78}, "sites": [["Pu", "4g", 0, 0.3041, 0], ["Si", "4i", 0.2118, 0, 0.4183], ["O", "2c", 0, 0, 0.5], ["O", "4i", 0.3651, 0, 0.7165], ["O", "8j", 0.2351, 0.1449, 0.2332]], "relaxed_in": "r²SCAN+U (U = 1 eV on Pu)", "starting_structure": "a calculated one from the Alexandria database"}, "ground_state": {"method": "r²SCAN+U", "program": "dft", "energy_above_hull_meV_per_atom": 30, "magnetic_order": "antiferromagnetic"}, "notes_on_the_results": {"notes": ["In the calculated order, spins are parallel out to 3.62 Å, and opposed in all of the Pu–Pu pairs at 3.74 Å and in all at 4.75 Å. The real crystal's pattern can be another.", "It isn't an altermagnet, since a translation takes one spin's atoms to the other's, which makes the two spins' bands the same at every k-point. None of the orders that were searched is one.", "The remaining notes are on the crystal's structure and ground state.", "The crystal lies 30 meV per atom above another structure of this formula, one built by analogy in space group P2_1/m."]}}